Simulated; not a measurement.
{"formula": "Rb2NpNbO6", "space_group": "Fm-3m", "property": "effective masses", "method": {"name": "r²SCAN without spin–orbit coupling or phonons, as the bare bands' conductivity masses, averaged over each edge's carriers at 300 K", "program": "The DFT code and BoltzTraP2 26.3.1", "known_error": "We have no test on magnets or on bands as narrow as its electrons', whose masses depend strongly on the functional, and whose real carriers often hop as small polarons."}, "notes": ["The distance to the next band is the least at one k-point, among the states within 0.1 eV of the edge.", "The masses are averaged over magnetic domains.", "The moments are held in their order, which a real crystal may have lost at 300 K. Another order, even of nearly the same energy, can halve or double a heavy mass.", "In reality an actinide's 5f bands are much changed by spin–orbit coupling and by correlation, which are left out, so the figures for any edge that is made of them are only a rough guide.", "The remaining notes are on the crystal's structure and ground state.", "A partly filled 5f shell has several states in r²SCAN, and a calculation can end in one that is up to 0.1 eV per atom above the lowest, with another gap and another ranking of the magnetic orders.", "The ground state's moments on neptunium are the spins alone, without the orbital moments that spin–orbit coupling brings. The real moments on neptunium, and their order, may be quite different, or they may vanish.", "r²SCAN puts the filled 5f levels of neptunium too high and the empty ones too low, so the real gap may be much wider than r²SCAN's, as it was by 1.5 to 2 eV in our tests of three dioxides.", "With spin–orbit coupling a gap in r²SCAN is usually too narrow, so it needn't be nearer the real one than the gap without.", "r²SCAN can choose the wrong magnetic order, or give one to a crystal that really has none."], "caution": "Some of these results are doubtful; see the notes after them.", "values": {"electron_mass_mₑ": 4.2, "electron_density_of_states_mass_mₑ": 6.5, "effective_density_of_conduction_states_at_300_K_per_cm3": 4.2e+20, "distance_to_the_next_conduction_band_of_its_spin_eV": 0.0, "hole_mass_mₑ": 2.4, "hole_density_of_states_mass_mₑ": 3.2, "effective_density_of_valence_states_at_300_K_per_cm3": 1.4e+20, "distance_to_the_next_valence_band_of_its_spin_eV": 0.66}, "structure": {"cell": {"a": 8.35}, "sites": [["Rb", "8c", 0.25, 0.25, 0.25], ["Np", "4a", 0, 0, 0], ["Nb", "4b", 0.5, 0.5, 0.5], ["O", "24e", 0.2592, 0, 0]], "relaxed_in": "r²SCAN", "starting_structure": "a calculated one from the Alexandria database"}, "ground_state": {"method": "r²SCAN", "program": "dft", "energy_above_hull_meV_per_atom": 54, "magnetic_order": "antiferromagnetic"}, "notes_on_the_results": {"notes": ["Two bands of one spin meet at the conduction bottom, to within 5 meV.", "The gap of these bands, 0.76 eV, is well under HSE06's, 2.53, so their edges may be other states than the real ones, or have other shapes.", "The magnetic cell is twice as large as the crystal's primitive cell. That folds the bands, so the next band can be the same one, brought from another wavevector.", "The remaining notes are on the crystal's structure and ground state.", "In its magnetic order, a distortion strains the crystal by up to 0.4%, which is averaged out in the structure that is given."]}, "run_times": {"this_property": ["r²SCAN single point with band energies, 5 runs (20 atoms, 196 k-points, spin-polarised): from 31 s (bands at 28 k-points) to 88 s (bands at 320 k-points) on 16 vCPUs (Intel Xeon), summing to 4.6 min.", "BoltzTraP2, band interpolation and Boltzmann transport (20 atoms, 10 bands, 172 irreducible k-points): 5 s on 4 vCPUs (AMD EPYC).", "Together these used 74 vCPU-minutes."]}}